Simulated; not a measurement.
{"formula": "LaScNpO6", "space_group": "P-31c", "property": "magnetic ground state among collinear orders", "method": {"name": "r²SCAN", "program": "dft", "known_error": "On compounds of Ce, Yb and the actinides in our tests, it told rightly whether a magnet has a net moment or is an antiferromagnet in 29 of 41, and gave moments to 30 of 43 that have no magnetic order."}, "notes": ["The moments are spins alone, and a site's is that within a sphere whose radius is about 0.4 of its atom's shortest bond.", "The values with spin–orbit coupling rest on a further run, with no atom moved and the spins started along c. All the others leave it out. A small change in an actinide's spin doesn't show that the coupling matters little.", "A partly filled 5f shell has several states in r²SCAN, and a calculation can end in one that is up to 0.1 eV per atom above the lowest, with another gap and another ranking of the magnetic orders.", "The moments on neptunium are the spins alone, without the orbital moment, which opposes the spin and is usually as large or larger. The real moments on neptunium, and their order, may be quite different, or they may vanish.", "r²SCAN puts the filled 5f levels of neptunium too high and the empty ones too low, so the real gap may be much wider than r²SCAN's, as it was by 1.5 to 2 eV in our tests of three dioxides.", "With spin–orbit coupling a gap in r²SCAN is usually too narrow, so it needn't be nearer the real one than the gap without."], "caution": "Some of these results are doubtful; see the notes after them.", "values": {"magnetic_order": "ferromagnetic", "kind_of_order_is_decided_in_this_method": false, "net_moment_μB_per_formula_unit": 1.0, "magnetisation_T": 0.086, "site_moments_μB": {"Np": 1.01, "O": -0.04}, "with_spin_orbit": {"sizes_of_spin_moments_μB": {"Np": 0.93}, "net_spin_moment_μB_per_formula_unit": 0.94}, "without_it_on_the_same_k_points": {"sizes_of_spin_moments_μB": {"Np": 1.01}, "net_spin_moment_μB_per_formula_unit": 1.0}, "list_of_orders": [{"order": "parallel spins", "energy_meV_per_magnetic_atom": 0}, {"order": "spins opposed in none of the Np–Np pairs at 5.55 Å and half at 5.99 Å", "energy_meV_per_magnetic_atom": 0.0}, {"order": "spins opposed in none of the Np–Np pairs at 5.55 Å and all at 5.99 Å", "energy_meV_per_magnetic_atom": 0.1}, {"order": "spins opposed in 2/3 of the Np–Np pairs at 5.55 Å and 1/3 at 5.99 Å", "energy_meV_per_magnetic_atom": 0.2}]}, "structure": {"cell": {"a": 5.545, "c": 10.13}, "sites": [["La", "2b", 0, 0, 0], ["Sc", "2c", "1/3", "2/3", 0.25], ["Np", "2d", "2/3", "1/3", 0.25], ["O", "12i", 0.0068, 0.3647, 0.6417]], "relaxed_in": "r²SCAN", "starting_structure": "a calculated one from the Alexandria database"}, "ground_state": {"method": "r²SCAN", "program": "dft", "energy_above_hull_meV_per_atom": 15}, "notes_on_the_results": {"notes": ["By their coarse meshes of k-points, the list's energies can be several meV off.", "The lowest orders that were compared lie within 1 meV per magnetic atom of each other, so in this method the crystal would order only below about 10 K, if at all, unless other pairs of spins couple more strongly.", "The magnetic order is undecided, since the lowest states are too close to rank with confidence. One of them has opposed spins and no net moment, and the values are for another.", "This is the lowest state found from seven collinear starts. The list's distances and energies, per Np, are from rougher runs with fewer k-points, on the structure relaxed from parallel spins. The list leaves out further states, from +0.3 up."]}}